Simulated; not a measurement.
{"formula": "Sr2SnSe4", "space_group": "Ama2", "property": "band gap", "method": {"name": "HSE06, without phonons or spin–orbit coupling, but for the values that name the coupling", "program": "dft", "known_error": "In our tests on 150 semiconductors to which it gave 1 to 4 eV, HSE06 missed the measured gap by 0.3 eV on average, and was up to about 1 eV too narrow in ionic ones."}, "notes": ["HSE06's band edges were sought on its k-mesh, at points where the ground state's bands lie at or near their edges, and where its own levels pointed to a narrower gap. So a place that symmetry doesn't fix is usually taken from those bands, and is only rough.", "The change that spin–orbit coupling makes to the gap is from HSE06 made self-consistent with it.", "In our tests on 16 gaps under 4 eV, HSE06 with the coupling was 0.2 eV narrower than measured on average, and it can be 1 eV narrower in an ionic crystal.", "Coordinates of k are in the reciprocal axes of the conventional cell."], "caution": "The crystal's structure or ground state is in some doubt; see the notes after the results.", "structure": {"cell": {"a": 10.462, "b": 10.672, "c": 7.55}, "sites": [["Sr", "4a", 0, 0, 0], ["Sr", "4b", 0.25, 0.1947, 0.4573], ["Sn", "4b", 0.25, 0.2762, 0.9722], ["Se", "4b", 0.25, 0.0655, 0.8095], ["Se", "4b", 0.25, 0.441, 0.7324], ["Se", "8c", 0.052, 0.2753, 0.1654]], "relaxed_in": "r²SCAN+rVV10", "starting_structure": "a calculated one, made by putting other elements into a structure from the Materials Project or the Crystallography Open Database and relaxing it with the learned potential PET-OMat"}, "values": {"band_gap_eV": 2.88, "gap_type": "indirect, but nearly direct", "valence_top_at": "near k = (0.33, 0, 0)", "conduction_bottom_at": "Γ", "least_direct_gap_eV": 2.9, "least_direct_gap_at": "Γ", "band_gap_with_spin_orbit_eV": 2.77, "gap_type_with_spin_orbit": "direct, or nearly so", "least_direct_gap_with_spin_orbit_eV": 2.77}, "ground_state": {"method": "r²SCAN+rVV10", "program": "dft", "energy_above_hull_meV_per_atom": 13, "band_gap_eV": 2.43, "band_gap_with_spin_orbit_eV": 2.34, "magnetic_order": "none"}, "notes_on_the_results": {"notes": ["At their nearest, the two edges' k-points lie 0.20 Å⁻¹ apart.", "The remaining notes are on the crystal's structure and ground state.", "Learned potentials relaxed some other structures of this formula and put them higher, and DFT didn't calculate them, so one may still be lower."]}, "run_times": {"this_property": ["HSE06 single point with band energies, 2 runs (14 atoms): 21 s (16 k-points, bands at 1 k-point) and 34 s (32 k-points, bands at 2 k-points) on 16 vCPUs (AMD EPYC).", "HSE06+SOC single point with band energies (14 atoms, 16 k-points, bands at 1 k-point): 92 s on 32 vCPUs (AMD EPYC).", "Together these used 64 vCPU-minutes."]}}